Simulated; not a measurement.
{"formula": "NdCoC2", "space_group": "Cc", "property": "plasma frequency and Fermi velocity", "method": {"name": "r²SCAN", "program": "Our DFT code and BoltzTraP2 26.3.1", "known_error": "In our tests on 28 metals, its plasma frequencies missed the measured ones by 13% in the median and were mostly too high, most of all in the magnets Fe and FeSn, at 1.7 and 2.6 times the measured."}, "notes": ["BoltzTraP2 interpolated the bands from 768 irreducible k-points. The sums over the Fermi surface are at 300 K, without spin–orbit coupling. The plasma frequency is Drude's, unscreened. All electrons are taken to have one mean free path λ, which isn't calculated. Correlations that make electrons heavier are left out.", "These are the figures of the magnetic order that is given, and can change much with that order.", "The remaining notes are on the crystal's structure and ground state.", "Nd is calculated as trivalent, with its 4f electrons held in the core, so their moment and levels are left out. Its PAW file is pslibrary's, regenerated with an added f projector that was set by agreement with VASP."], "caution": "Some of these results are doubtful; see the notes after them.", "structure": {"cell": {"a": 5.352, "b": 5.358, "c": 7.361, "beta": 101.84}, "sites": [["Nd", "4a", 0, 0.0731, 0], ["Co", "4a", 0.0567, 0.4293, 0.6949], ["C", "4a", 0.3295, 0.1803, 0.7731], ["C", "4a", 0.4828, 0.0757, 0.9268]], "relaxed_in": "r²SCAN", "starting_structure": "a calculated one from the Materials Project"}, "values": {"plasma_frequency_eV": 0.71, "rms_fermi_velocity_1e5_m_per_s": 1.3, "resistivity_times_mean_free_path_1e-16_ohm_m2": 140, "lowest_plasma_frequency_eV": 0.5, "highest_plasma_frequency_eV": 0.83, "resistivity_times_mean_free_path_along_best_axis_1e-16_ohm_m2": 103, "resistivity_times_mean_free_path_along_worst_axis_1e-16_ohm_m2": 242}, "ground_state": {"method": "r²SCAN", "program": "our DFT code", "energy_above_hull_meV_per_atom": 0, "magnetic_order_without_4f_moments": "antiferromagnetic", "kind_of_order_is_decided_in_this_method": false}, "notes_on_the_results": {"notes": ["The plasma frequency is 0.83 eV at 18° from a, 0.77 along b and 0.50 at 18° from the normal to the ab plane, with a root mean square of 0.71. On their own k-mesh, these sums have 0.15 states per eV and atom at the Fermi level.", "The resistivity times λ is 103 × 10⁻¹⁶ Ω m² at 20° from a, 132 along b and 242 at 20° from the normal to the ab plane, with a harmonic mean of 140.", "In this method it has few carriers, whose number rests on a slight overlap of the bands, so these figures are only rough.", "The remaining notes are on the crystal's structure and ground state.", "The magnetic order is undecided, since the lowest states are too close to rank with confidence. Only some starts reach its moments, and DFT often gives such a metal moments that the real one lacks, so this one's may not be real."]}, "run_times": {"this_property": ["Our DFT code, r²SCAN single point with band energies, 5 runs (16 atoms, 432 k-points, spin-polarised): from 68 s (bands at 288 k-points) to 1.8 min (bands at 768 k-points) on 16 vCPUs (AMD EPYC), summing to 6.5 min.", "BoltzTraP2, band interpolation and Boltzmann transport, 3 runs (16 atoms, 8 bands): from 3 s (108 irreducible k-points) to 6 s (768 irreducible k-points) on 4 vCPUs (AMD EPYC), summing to 13 s.", "Together these used 1.7 vCPU-hours."]}}